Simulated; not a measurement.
{"formula": "C7H18N2", "space_group": "Cmc2_1", "property": "electric field gradients and quadrupole couplings", "method": {"name": "r²SCAN+rVV10", "program": "dft", "known_error": "In our tests on 74 crystals, 83 quadrupole couplings of various elements lay typically 10% from the measured ones, and within 25% four times in five, though small ones can be far off."}, "notes": ["The gradients are for atoms at rest. Vzz is the tensor's principal value of largest size. A coupling is the size of eQVzz/h, for the isotope's tabulated quadrupole moment Q (Stone, IAEA, INDC(NDS)-0833, 2021). A site's number counts its element's sites in the structure's order.", "Our tests had no ²H, and no ¹⁴N in a molecule. Where water or a CH₃, NH₃ or NH₄ group turns, a measured coupling is an average, and can be far smaller.", "The remaining notes are on the crystal's structure and ground state.", "In a crystal of molecules, the gap in r²SCAN+rVV10 was typically 35 to 45% narrower than by G₀W₀ in our tests."], "structure": {"cell": {"a": 22.661, "b": 6.306, "c": 5.414}, "sites": [["C", "4a", 0, 0.2123, 0], ["C", "8b", 0.056, 0.2938, 0.1229], ["C", "8b", 0.1125, 0.205, 0.012], ["C", "8b", 0.1675, 0.2808, 0.148], ["H", "4a", 0, 0.0384, 0.0046], ["H", "4a", 0, 0.2567, 0.8039], ["H", "8b", 0.0545, 0.2531, 0.3201], ["H", "8b", 0.0569, 0.4676, 0.1144], ["H", "8b", 0.111, 0.0313, 0.0178], ["H", "8b", 0.1158, 0.2491, 0.8163], ["H", "8b", 0.1624, 0.2471, 0.3457], ["H", "8b", 0.171, 0.4537, 0.1325], ["H", "8b", 0.2315, 0.2263, 0.8848], ["H", "8b", 0.2224, 0.0285, 0.0792], ["N", "8b", 0.2234, 0.1895, 0.0661]], "relaxed_in": "r²SCAN+rVV10", "starting_structure": "a measured one from the Crystallography Open Database"}, "values": {"sites": {"C1": {"Vzz_1e21_V_per_m2": -0.33, "asymmetry": 0.13}, "C2": {"Vzz_1e21_V_per_m2": -0.3, "asymmetry": 0.19}, "C3": {"Vzz_1e21_V_per_m2": 0.26, "asymmetry": 0.68}, "C4": {"Vzz_1e21_V_per_m2": 1.95, "asymmetry": 0.38}, "H1": {"Vzz_1e21_V_per_m2": 2.73, "asymmetry": 0.03, "isotope": "2H", "quadrupole_coupling_size_MHz": 0.188, "highest_NQR_line_MHz": 0.142}, "H2": {"Vzz_1e21_V_per_m2": 2.72, "asymmetry": 0.02, "isotope": "2H", "quadrupole_coupling_size_MHz": 0.188, "highest_NQR_line_MHz": 0.142}, "H3": {"Vzz_1e21_V_per_m2": 2.7, "asymmetry": 0.03, "isotope": "2H", "quadrupole_coupling_size_MHz": 0.187, "highest_NQR_line_MHz": 0.141}, "H4": {"Vzz_1e21_V_per_m2": 2.73, "asymmetry": 0.02, "isotope": "2H", "quadrupole_coupling_size_MHz": 0.189, "highest_NQR_line_MHz": 0.143}, "H5": {"Vzz_1e21_V_per_m2": 2.73, "asymmetry": 0.02, "isotope": "2H", "quadrupole_coupling_size_MHz": 0.189, "highest_NQR_line_MHz": 0.143}, "H6": {"Vzz_1e21_V_per_m2": 2.72, "asymmetry": 0.02, "isotope": "2H", "quadrupole_coupling_size_MHz": 0.188, "highest_NQR_line_MHz": 0.142}, "H7": {"Vzz_1e21_V_per_m2": 2.68, "asymmetry": 0.05, "isotope": "2H", "quadrupole_coupling_size_MHz": 0.185, "highest_NQR_line_MHz": 0.141}, "H8": {"Vzz_1e21_V_per_m2": 2.68, "asymmetry": 0.05, "isotope": "2H", "quadrupole_coupling_size_MHz": 0.185, "highest_NQR_line_MHz": 0.141}, "H9": {"Vzz_1e21_V_per_m2": 3.08, "asymmetry": 0.16, "isotope": "2H", "quadrupole_coupling_size_MHz": 0.213, "highest_NQR_line_MHz": 0.168}, "H10": {"Vzz_1e21_V_per_m2": 3.54, "asymmetry": 0.14, "isotope": "2H", "quadrupole_coupling_size_MHz": 0.244, "highest_NQR_line_MHz": 0.192}, "N": {"Vzz_1e21_V_per_m2": -8.86, "asymmetry": 0.31, "Vzz_axis": "at 71° to the line to its nearest atom, an H", "isotope": "14N", "quadrupole_coupling_size_MHz": 4.38, "highest_NQR_line_MHz": 3.62}}}, "ground_state": {"method": "r²SCAN+rVV10", "program": "dft", "energy_above_hull_meV_per_atom": 59, "magnetic_order": "none"}, "notes_on_the_results": {"notes": ["By Löwdin's projections, N's p orbital along the axis of Vzz holds 1.75 electrons, and the two across it 1.25 each on average. These counts move charge from anions to cations, so they compare only between sites with like neighbours, and to about 0.03 electron. In our tests such counts followed large changes of a gradient, but not always those of about 10%.", "The remaining notes are on the crystal's structure and ground state.", "Its volume ends 10% smaller and its cell's c ends 7% shorter than in the measured structure from which it began. The calculation leaves out thermal and zero-point expansion."]}, "run_times": {"this_property": ["r²SCAN+rVV10 single point with electric field gradients (54 atoms, 96 k-points): 12 s on 16 vCPUs (AMD EPYC).", "r²SCAN+rVV10 single point (54 atoms, 96 k-points): 16 s on 16 vCPUs (AMD EPYC).", "Together these used 7.5 vCPU-minutes."]}}